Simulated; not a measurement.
{"series": "Atoms on a site of Ge, beside a vacancy on a site of S across the layer, in monolayer GeS", "what_changes": "what is put in", "about": "These values are gathered from the members' own records, and the series may have further members that aren't given here. A pair of members is compared in the methods that have both. The methods disagree on it if two put it in opposite orders, each by more than any stated margin, and it's otherwise too close to tell if one is within that margin. Signs are counted likewise. A percentage is null where the mean size is within the margin. Agreement between methods doesn't show that they're right.", "quantities": [{"quantity": "the neutral defect's formation energy, with every element from its own phase, in eV", "methods_and_checks": ["Plane-wave DFT, of single defects or pairs in free-standing monolayers, in cells of 72 to 252 sites at Γ, with no spin–orbit coupling. Each charge's lowest shape and spin was searched for, and charged cells are corrected to a lone defect. HSE06, r²SCAN+rVV10 and rev-vdW-DF2 are relaxed on their own lattices. The screened hybrid, whose exact exchange follows the sheet's screening, is a single point on HSE06's structure. X_Y is X on a site of Y, v a vacancy, ad an adatom and i an interstitial. The levels missed their lab check, by about 15% of the gap against 12 that were measured on substrates, and ordered those no better than chance. HSE06's type of doping was right in 24 of 26 cases. No formation energy was checked against a measurement."], "members": [{"member": "v_Ge–v_S(across)", "HSE06": 1.67, "r²SCAN+rVV10": 1.8, "rev-vdW-DF2": 1.68}, {"member": "Sn_Ge–v_S(across)", "HSE06": 1.69, "r²SCAN+rVV10": 1.71, "rev-vdW-DF2": 1.73}], "agreement": {"margin": 0.1, "all methods": {"on_each_member's_sign": {"agree": 2, "disagree": 0}, "on_each_pair's_order": {"agree": 0, "disagree": 0, "too_close_to_tell": 1}}, "r²SCAN+rVV10 against HSE06": {"on_each_member's_sign": {"agree": 2, "disagree": 0}, "on_each_pair's_order": {"agree": 0, "disagree": 0, "too_close_to_tell": 1}, "mean_difference": 0.075, "mean_absolute_difference_as_percent_of_the_mean_size": 4.5, "mean_absolute_difference_in_changes_between_members_as_percent_of_their_mean_size": null}, "rev-vdW-DF2 against HSE06": {"on_each_member's_sign": {"agree": 2, "disagree": 0}, "on_each_pair's_order": {"agree": 0, "disagree": 0, "too_close_to_tell": 1}, "mean_difference": 0.025, "mean_absolute_difference_as_percent_of_the_mean_size": 1.5, "mean_absolute_difference_in_changes_between_members_as_percent_of_their_mean_size": null}}}, {"quantity": "the (+1/0) level, in eV above the middle of each method's own gap", "methods_and_checks": ["Plane-wave DFT, of single defects or pairs in free-standing monolayers, in cells of 72 to 252 sites at Γ, with no spin–orbit coupling. Each charge's lowest shape and spin was searched for, and charged cells are corrected to a lone defect. HSE06, r²SCAN+rVV10 and rev-vdW-DF2 are relaxed on their own lattices. The screened hybrid, whose exact exchange follows the sheet's screening, is a single point on HSE06's structure. X_Y is X on a site of Y, v a vacancy, ad an adatom and i an interstitial. The levels missed their lab check, by about 15% of the gap against 12 that were measured on substrates, and ordered those no better than chance. HSE06's type of doping was right in 24 of 26 cases. No formation energy was checked against a measurement."], "members": [{"member": "v_Ge–v_S(across)", "note": "HSE06's gap is 2.46 eV.", "HSE06": -1.41, "screened hybrid": -1.42, "r²SCAN+rVV10": -1.36}, {"member": "Sn_Ge–v_S(across)", "note": "HSE06's gap is 2.46 eV.", "HSE06": -0.89, "screened hybrid": -0.9, "r²SCAN+rVV10": -0.97, "rev-vdW-DF2": -0.69}], "agreement": {"margin": 0.1, "all methods": {"on_each_member's_sign": {"agree": 2, "disagree": 0}, "on_each_pair's_order": {"agree": 1, "disagree": 0}}, "screened hybrid against HSE06": {"on_each_member's_sign": {"agree": 2, "disagree": 0}, "on_each_pair's_order": {"agree": 1, "disagree": 0}, "mean_difference": -0.01, "mean_absolute_difference_as_percent_of_the_mean_size": 0.9, "mean_absolute_difference_in_changes_between_members_as_percent_of_their_mean_size": 0.0}, "r²SCAN+rVV10 against HSE06": {"on_each_member's_sign": {"agree": 2, "disagree": 0}, "on_each_pair's_order": {"agree": 1, "disagree": 0}, "mean_difference": -0.015, "mean_absolute_difference_as_percent_of_the_mean_size": 5.7, "mean_absolute_difference_in_changes_between_members_as_percent_of_their_mean_size": 25.0}}}, {"quantity": "the (0/-1) level, in eV above the middle of each method's own gap", "methods_and_checks": ["Plane-wave DFT, of single defects or pairs in free-standing monolayers, in cells of 72 to 252 sites at Γ, with no spin–orbit coupling. Each charge's lowest shape and spin was searched for, and charged cells are corrected to a lone defect. HSE06, r²SCAN+rVV10 and rev-vdW-DF2 are relaxed on their own lattices. The screened hybrid, whose exact exchange follows the sheet's screening, is a single point on HSE06's structure. X_Y is X on a site of Y, v a vacancy, ad an adatom and i an interstitial. The levels missed their lab check, by about 15% of the gap against 12 that were measured on substrates, and ordered those no better than chance. HSE06's type of doping was right in 24 of 26 cases. No formation energy was checked against a measurement."], "members": [{"member": "v_Ge–v_S(across)", "note": "HSE06's gap is 2.46 eV.", "HSE06": 0.81, "screened hybrid": 0.75, "r²SCAN+rVV10": 0.69, "rev-vdW-DF2": 0.76}, {"member": "Sn_Ge–v_S(across)", "note": "HSE06's gap is 2.46 eV.", "HSE06": 0.89, "screened hybrid": 0.76, "r²SCAN+rVV10": 0.79, "rev-vdW-DF2": 0.83}], "agreement": {"margin": 0.1, "all methods": {"on_each_member's_sign": {"agree": 2, "disagree": 0}, "on_each_pair's_order": {"agree": 0, "disagree": 0, "too_close_to_tell": 1}}, "screened hybrid against HSE06": {"on_each_member's_sign": {"agree": 2, "disagree": 0}, "on_each_pair's_order": {"agree": 0, "disagree": 0, "too_close_to_tell": 1}, "mean_difference": -0.095, "mean_absolute_difference_as_percent_of_the_mean_size": 11.2, "mean_absolute_difference_in_changes_between_members_as_percent_of_their_mean_size": null}, "r²SCAN+rVV10 against HSE06": {"on_each_member's_sign": {"agree": 2, "disagree": 0}, "on_each_pair's_order": {"agree": 0, "disagree": 0, "too_close_to_tell": 1}, "mean_difference": -0.11, "mean_absolute_difference_as_percent_of_the_mean_size": 12.9, "mean_absolute_difference_in_changes_between_members_as_percent_of_their_mean_size": null}, "rev-vdW-DF2 against HSE06": {"on_each_member's_sign": {"agree": 2, "disagree": 0}, "on_each_pair's_order": {"agree": 0, "disagree": 0, "too_close_to_tell": 1}, "mean_difference": -0.055, "mean_absolute_difference_as_percent_of_the_mean_size": 6.5, "mean_absolute_difference_in_changes_between_members_as_percent_of_their_mean_size": null}}}]}